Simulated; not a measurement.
{"formula": "C14H15O22S4Sc3", "space_group": "P-1", "property": "orbital make-up of the electronic states", "method": {"name": "r²SCAN+rVV10, with Löwdin's projections of the states", "program": "our DFT code", "known_error": "In our tests on 61 crystals, our DFT code and VASP agreed within 0.05 eV on a centre and 1 point on a share nine times in ten, but another choice of orbitals often changes a share by 10 to 60% of itself, and typically moves a centre by 0.1 eV, or by 0.3 for an early metal's d and 0.7 for a metal's p."}, "notes": ["Our DFT code projects the states on free atoms' orbitals, made orthogonal by Löwdin's method, and our own script averages over energy, so counts and shares are approximate.", "A shell's centre is the mean energy of the middle 80% of its filled states, over all its element's atoms, and its marks are the means around their 10% and 90% points. Its count includes its share of the bonds, so a formally empty shell has one too.", "Energies are from the valence-band top, and states are counted down to −12 eV. A shell may have gaps between its marks, so its centre is a mean and needn't be a level. Weight in a distant band can pull a mark far out, and the centre too.", "The shares of the highest filled and the lowest empty state are means over any states that are degenerate with them. Those within 0.3 eV can differ, since a flatter band nearby can outweigh that state.", "The rest of the states lies in shells that aren't named, such as most elements' outer s, or in no orbital, as between the atoms. Most metals' empty p shells aren't projected on, so their neighbours' counts and shares take in part of that weight.", "The d shell of Sc is wide enough to take in part of the neighbours' states, so its weight in the filled states can be too high.", "The remaining notes are on the crystal's structure and ground state.", "The gap in r²SCAN+rVV10 is typically 20 to 30% too narrow, by our tests."], "caution": "Some of these results are doubtful; see the notes after them.", "values": {"filled_shells": {"Sc 3d": {"electrons_per_atom": 1.1, "centre_eV": -3.35, "lower_mark_eV": -7.1, "upper_mark_eV": -0.9}, "H 1s": {"electrons_per_atom": 0.5, "centre_eV": -5.7, "lower_mark_eV": -8.9, "upper_mark_eV": -3.2}, "C 2p": {"electrons_per_atom": 2.7, "centre_eV": -4.44, "lower_mark_eV": -9.6, "upper_mark_eV": -0.5}, "O 2p": {"electrons_per_atom": 4.9, "centre_eV": -2.92, "lower_mark_eV": -6.8, "upper_mark_eV": -0.6}, "S 3p": {"electrons_per_atom": 1.5, "centre_eV": -6.6, "lower_mark_eV": -10.3, "upper_mark_eV": -3.8}}, "shares_within_0.3_eV_of_the_valence_band_top_percent": {"C 2p": 63, "O 2p": 36, "the rest": 1}, "shares_within_0.3_eV_of_the_conduction_band_bottom_percent": {"C 2p": 73, "O 2p": 13, "Sc 3d": 9, "S 3p": 1, "the rest": 4}, "shares_of_the_highest_filled_state_percent": {"C 2p": 82, "O 2p": 17, "the rest": 1}, "shares_of_the_lowest_empty_state_percent": {"C 2p": 67, "Sc 3d": 16, "O 2p": 12, "S 3p": 1, "the rest": 4}}, "structure": {"cell": {"a": 7.384, "b": 9.182, "c": 9.662, "alpha": 100.47, "beta": 97.7, "gamma": 105.63}, "sites": [["Sc", "1a", 0, 0, 0], ["Sc", "2i", 0.0518, 0.3914, 0.2363], ["H", "1c", 0, 0.5, 0], ["H", "2i", 0.1231, 0.4231, 0.8749], ["H", "2i", 0.1764, 0.7837, 0.9921], ["H", "2i", 0.1875, 0.8241, 0.3453], ["H", "2i", 0.2576, 0.2719, 0.6105], ["H", "2i", 0.4269, 0.4953, 0.1573], ["H", "2i", 0.3994, 0.9179, 0.7999], ["H", "2i", 0.4252, 0.4119, 0.2871], ["C", "2i", 0.1466, 0.1065, 0.3367], ["C", "2i", 0.2218, 0.055, 0.4645], ["C", "2i", 0.2332, 0.9042, 0.4496], ["C", "2i", 0.2721, 0.1563, 0.5996], ["C", "2i", 0.2963, 0.8573, 0.5712], ["C", "2i", 0.3383, 0.1066, 0.7183], ["C", "2i", 0.3528, 0.9573, 0.7058], ["O", "2i", 0.011, 0.4594, 0.877], ["O", "2i", 0.0657, 0.7953, 0.9328], ["O", "2i", 0.1114, 0.2347, 0.3583], ["O", "2i", 0.1211, 0.0177, 0.2147], ["O", "2i", 0.1606, 0.5749, 0.428], ["O", "2i", 0.2098, 0.6244, 0.6887], ["O", "2i", 0.2718, 0.133, 0.9742], ["O", "2i", 0.3433, 0.4367, 0.2113], ["O", "2i", 0.3485, 0.3685, 0.8807], ["O", "2i", 0.4037, 0.7483, 0.0519], ["O", "2i", 0.4818, 0.6512, 0.5735], ["S", "2i", 0.2891, 0.6626, 0.5631], ["S", "2i", 0.3956, 0.2263, 0.8935]], "relaxed_in": "r²SCAN+rVV10", "starting_structure": "a measured one from the Crystallography Open Database"}, "ground_state": {"method": "r²SCAN+rVV10", "program": "our DFT code", "energy_above_hull_meV_per_atom": 128, "magnetic_order": "none"}, "notes_on_the_results": {"notes": ["What a shell has below the lowest energy that is counted, as in the 2s bands of N, O and F, is left out, so its count can be short. That limit may run through a band here, so the marks and centres of S 3p may depend on it."]}, "run_times": {"this_property": ["Our DFT code, r²SCAN+rVV10 single point with density of states (58 atoms, 36 k-points, 336-point k-mesh for the density of states): 2.9 min on 16 vCPUs (AMD EPYC)."]}}